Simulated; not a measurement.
{"formula": "Y4MgV3O12", "space_group": "P-1", "property": "magnetic ordering temperature, exchange couplings and magnons", "method": {"name": "r²SCAN+U (U = 1 eV on V) fit to collinear orders' energies, with a classical Monte Carlo", "program": "The DFT code and UppASD 6.0.2", "known_error": "On oxides and fluorides with a U it was mostly too low, and came within a quarter of the measured ordering temperature for 7 of 9 in our first test but only 1 of 11 in a second, where it gave 0.1 to 2 times the measured one, and it was far too high for a ferromagnetic iodide."}, "notes": ["The couplings are from the energies of collinear orders, with the relaxed crystal held. 26 runs were made, in cells of up to 40 atoms. The k-meshes have 48 to 90 points.", "The magnons are from linear spin-wave theory without anisotropy.", "The Curie–Weiss temperature is much rougher than an ordering temperature, and can have the wrong sign where couplings compete.", "A coupling's neighbours are the number of such pairs that an atom of its first site has, on average.", "With a U the couplings and magnons may still be too strong. Classical spins order too low, which can hide that in the temperature.", "An element's sites are numbered as they come in the structure.", "The remaining notes are on the crystal's structure and ground state.", "In our tests on oxides, the gap in r²SCAN with a U missed measured ones by 0.5 eV on average, and was about as often too wide as too narrow.", "r²SCAN+U can choose the wrong magnetic order, or give one to a crystal that really has none."], "caution": "Some of these results are doubtful; see the notes after them.", "values": {"neel_temperature_K": 50, "mean_field_temperature_K": 80, "curie_weiss_temperature_K": 25, "model_keeps_the_order": true, "magnon_bandwidth_meV": 33, "fastest_magnon_speed_km_per_s": 4.6, "slowest_magnon_speed_km_per_s": 2.9, "mean_spins_with_what_they_induce_μB": {"V1": 2.0, "V2": 1.0, "V3": 2.0}, "chief_couplings": [{"pair": "V1–V3", "distance_Å": 3.8, "neighbours": 2, "spins": "parallel", "J_meV": 4.82}, {"pair": "V1–V3", "distance_Å": 3.88, "neighbours": 2, "spins": "opposed", "J_meV": -3.05}, {"pair": "V2–V3", "distance_Å": 3.81, "neighbours": 2, "spins": "parallel", "J_meV": 3.32}, {"pair": "V1–V2", "distance_Å": 5.38, "neighbours": 2, "spins": "parallel", "J_meV": 0.44}, {"pair": "V1–V1", "distance_Å": 5.58, "neighbours": 2, "spins": "opposed", "J_meV": -2.61}, {"pair": "V1–V1", "distance_Å": 7.59, "neighbours": 2, "spins": "parallel", "J_meV": 1.58}, {"pair": "V3–V3", "distance_Å": 5.58, "neighbours": 2, "spins": "opposed", "J_meV": 1.05}]}, "structure": {"cell": {"a": 5.261, "b": 5.584, "c": 7.62, "alpha": 90.12, "beta": 89.83, "gamma": 91.22}, "sites": [["Y", "2i", 0.0254, 0.5736, 0.7508], ["Y", "2i", 0.4916, 0.0635, 0.7498], ["Mg", "1a", 0, 0, 0], ["V", "1b", 0, 0, 0.5], ["V", "1e", 0.5, 0.5, 0], ["V", "1h", 0.5, 0.5, 0.5], ["O", "2i", 0.1065, 0.0422, 0.2535], ["O", "2i", 0.1916, 0.3038, 0.558], ["O", "2i", 0.2088, 0.3161, 0.9464], ["O", "2i", 0.3145, 0.7988, 0.556], ["O", "2i", 0.3158, 0.7968, 0.943], ["O", "2i", 0.3841, 0.5414, 0.2451]], "relaxed_in": "r²SCAN+U (U = 1 eV on V)", "starting_structure": "a guess, made by putting other elements into another crystal's structure, and relaxing or resizing it with learned potentials"}, "ground_state": {"method": "r²SCAN+U", "program": "dft", "energy_above_hull_meV_per_atom": 1, "magnetic_order": "antiferromagnetic"}, "notes_on_the_results": {"notes": ["They are fitted to E = −Σ J e·e over pairs of unit vectors, so a positive J favours parallel spins. There are 16 couplings, out to 7.6 Å, which take in those of longer bonds. Of the couplings, 9 are too small to tell from none, and taken as none. The fit has no separate term for 2 bonds within that reach. The fit misses the energies by 0.30 meV per spin, where those energies span 15 meV per spin. With only 7 of the couplings it misses by 0.72, so the others may be standing in for something else, and the results are rough.", "All of one atom's couplings add up to: V1 +25.0, V2 +7.52, V3 +20.3 meV. In such a sum each counts as positive where it favours this order. In the model, parallel spins lie 5.1 meV per spin above this order, with the structure held.", "In the model this order is stable against every small turn, so no spiral, canting or other order lies lower.", "Near its ordering temperature its more weakly coupled spins have lost most of their order, which loosens the ties among the rest. So that temperature is from a second Monte Carlo, on a larger sample that is shaped for the stiffness left there. It is only an estimate, and may be the temperature at which the order spreads across one of that sample's layers.", "With the same couplings, quantum spins that all had one S would have mean-field and Curie–Weiss temperatures (S + 1)/S times as large as these classical ones. But the model's moments differ in size, and if the real spins do too, no such factor holds."]}, "run_times": {"this_property": ["r²SCAN+U single point, 26 runs (spin-polarised): from 21 s (20 atoms, 90 k-points) to 2.9 min (40 atoms, 48 k-points) on 16 vCPUs (AMD EPYC), summing to 29 min.", "UppASD, classical Heisenberg Monte Carlo temperature scan with the model's ground state and spin waves (6 spins and 22 couplings per cell, supercells of some thousands of spins): 27 s on 16 vCPUs (AMD EPYC).", "UppASD, classical Heisenberg Monte Carlo temperature scan on a larger sample (a supercell of some tens of thousands of spins): 2.7 min on 16 vCPUs (AMD EPYC).", "Together these used 8.5 vCPU-hours."]}}